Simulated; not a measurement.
{"formula": "BaAu4In3", "space_group": "P4/mmm", "property": "orbital make-up of the electronic states", "method": {"name": "r²SCAN, with Löwdin's projections of the states", "program": "our DFT code", "known_error": "In our tests on 61 crystals, our DFT code and VASP agreed within 0.05 eV on a centre and 1 point on a share nine times in ten, but another choice of orbitals often changes a share by 10 to 60% of itself, and typically moves a centre by 0.1 eV, or by 0.3 for an early metal's d and 0.7 for a metal's p."}, "notes": ["Our DFT code projects the states on free atoms' orbitals, made orthogonal by Löwdin's method, and our own script averages over energy, so counts and shares are approximate.", "A shell's centre is the mean energy of the middle 80% of its filled states, over all its element's atoms, and its marks are the means around their 10% and 90% points. Its count includes its share of the bonds, so a formally empty shell has one too.", "Energies are from the Fermi level, and states are counted down to −12 eV, or −17 for Ba 5p, In 5s and In 5p. A shell may have gaps between its marks, so its centre is a mean and needn't be a level. Weight in a distant band can pull a mark far out, and the centre too.", "Densities of states are of both spins, and are converged to about 5%, except beside narrow peaks and in dips. Those at the Fermi level are averaged over about 0.1 eV, so beside a steep edge they take in its tail.", "The rest of the states lies in shells that aren't named, such as most elements' outer s, or in no orbital, as between the atoms. Most metals' empty p shells aren't projected on, so their neighbours' counts and shares take in part of that weight.", "The empty d shell of Ba is projected on for the shares, and not for the counts.", "The d shell of Ba is wide enough to take in part of the neighbours' states, so its weight at the Fermi level can be too high.", "These states are calculated without spin–orbit coupling, which would split Au 5d, Ba 5p and In 5p."], "values": {"filled_shells": {"Ba 5p": {"electrons_per_atom": 6.0, "centre_eV": -13.88, "lower_mark_eV": -13.9, "upper_mark_eV": -13.7}, "Au 5d": {"electrons_per_atom": 9.7, "centre_eV": -4.54, "lower_mark_eV": -5.6, "upper_mark_eV": -3.4}, "In 5s": {"electrons_per_atom": 1.4, "centre_eV": -5.54, "lower_mark_eV": -8.0, "upper_mark_eV": -1.1}, "In 5p": {"electrons_per_atom": 2.2, "centre_eV": -3.09, "lower_mark_eV": -6.4, "upper_mark_eV": -0.4}}, "states_at_the_fermi_level_per_eV_per_atom": 0.36, "mean_states_per_eV_per_atom_in_ranges_from_the_fermi_level": {"−1.5 to 0 eV": 0.36, "−0.3 to 0 eV": 0.37, "0 to 0.3 eV": 0.35, "0 to 1.5 eV": 0.45}, "shares_at_the_fermi_level_percent": {"In 5p": 52, "Ba 5d": 12, "In 5s": 10, "Au 5d": 9, "the rest": 17}, "states_at_the_fermi_level_per_eV_per_atom_of_its_element": {"Ba 5d": 0.35, "Au 5d": 0.068, "In 5s": 0.099, "In 5p": 0.5}}, "structure": {"cell": {"a": 5.079, "c": 7.862}, "sites": [["Ba", "1a", 0, 0, 0], ["Au", "4i", 0, 0.5, 0.3191], ["In", "1b", 0, 0, 0.5], ["In", "2h", 0.5, 0.5, 0.1888]], "relaxed_in": "r²SCAN", "starting_structure": "a calculated one from the Alexandria database"}, "ground_state": {"method": "r²SCAN", "program": "our DFT code", "energy_above_hull_meV_per_atom": 97, "magnetic_order": "none"}, "notes_on_the_results": {"notes": ["Within 1.5 eV of the Fermi level the density of states, per eV and atom and averaged over about 0.1 eV, is highest (0.55) at +0.50 eV. Within 1.5 eV of the Fermi level it is lowest (0.27) at the lower end of that range."]}, "run_times": {"this_property": ["Our DFT code, r²SCAN single point with density of states, 2 runs (8 atoms, 245 k-points, 1,521-point k-mesh for the density of states): 15 to 25 s each on 16 vCPUs.", "Of these, the runs added for the analysis of the shells (methods run: r²SCAN) used 4.0 vCPU-minutes.", "Of these, the runs added for the analysis of the Fermi level (methods run: r²SCAN) used 6.7 vCPU-minutes.", "A calculation may also rest on runs that weren't added for it."]}}